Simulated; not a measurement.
{"formula": "UVO5", "space_group": "Pbcm", "property": "magnetic ground state among collinear orders", "method": {"name": "r²SCAN+U (U = 1 eV on uranium and 1 eV on V)", "program": "dft", "known_error": "On oxides and halides of Ce and uranium we have tested it on only two measured magnets, which are too few to give its error."}, "notes": ["The moments are spins alone, and a site's is that within a sphere whose radius is about 0.4 of its atom's shortest bond.", "The values with spin–orbit coupling rest on a further run, with no atom moved and the spins started along c. All the others leave it out.", "The moments on uranium are the spins alone, without the orbital moment, which opposes the spin and is usually as large or larger. The real moments on uranium, and their order, may be quite different, or they may vanish.", "In our tests on UO₂, CeO₂ and CeF₃, the gap in r²SCAN+U was about 1 to 3 eV too narrow (against the measured gaps in Chen and Kaltsoyannis, J. Phys. Chem. C 126, 11426, 2022; Lukens et al., Chemical Science, 2023; and Itoh et al., Journal of Luminescence, 2009).", "With spin–orbit coupling a gap in r²SCAN+U is usually too narrow, so it needn't be nearer the real one than the gap without."], "caution": "Some of these results are doubtful; see the notes after them.", "values": {"magnetic_order": "antiferromagnetic", "kind_of_order_is_decided_in_this_method": true, "net_moment_μB_per_formula_unit": 0.0, "site_moments_μB": {"U": [0.88, -0.88]}, "with_spin_orbit": {"sizes_of_spin_moments_μB": {"U": 0.8}}, "without_it_on_the_same_k_points": {"sizes_of_spin_moments_μB": {"U": 0.88}}, "list_of_orders": [{"order": "the ground state's order (spins opposed in all of the U–U pairs at 3.66 Å, all at 4.14 Å and none at 6.19 Å)", "energy_meV_per_magnetic_atom": -181}, {"order": "spins opposed in all of the U–U pairs at 3.66 Å, all at 4.14 Å and all at 6.19 Å", "energy_meV_per_magnetic_atom": -181}, {"order": "spins opposed in half of the U–U pairs at 3.66 Å, all at 4.14 Å and none at 6.19 Å", "energy_meV_per_magnetic_atom": -180}, {"order": "spins opposed in half of the U–U pairs at 3.66 Å, all at 4.14 Å and half at 6.19 Å", "energy_meV_per_magnetic_atom": -180}, {"order": "parallel spins", "energy_meV_per_magnetic_atom": 0}]}, "structure": {"cell": {"a": 4.14, "b": 12.382, "c": 7.207}, "sites": [["U", "4d", -0.0139, 0.026, 0.25], ["V", "4c", 0.1173, 0.25, 0], ["O", "4c", 0.4995, 0.25, 0], ["O", "4d", -0.025, 0.7171, 0.25], ["O", "4d", 0.513, 0.526, 0.25], ["O", "8e", -0.0176, 0.6037, 0.541]], "relaxed_in": "r²SCAN+U (U = 1 eV on uranium and 1 eV on V)", "starting_structure": "a measured one from the Crystallography Open Database"}, "ground_state": {"method": "r²SCAN+U", "program": "dft", "energy_above_hull_meV_per_atom": 0}, "notes_on_the_results": {"notes": ["By their coarse meshes of k-points, the list's energies can be several meV off.", "Spins are opposed in all of the U–U pairs at 3.66 Å and in all at 4.14 Å. The spins form alternating (102) layers, 2.7 Å apart. The pairs that O bridges at over 140° are U–O–U at 4.14 Å (180°), all opposed.", "This is the lowest state found from 16 collinear starts. The list's distances and energies, per U, are from rougher runs with fewer k-points, on the structure relaxed from parallel spins. With the two compared states relaxed and with the full k-points, this state lies 11.2 meV per U below parallel spins. The list leaves out further states, from −180 up.", "The list's differences are far larger than the final runs', so its states probably have other fillings of the orbitals, and those differences aren't couplings of the spins.", "The electrons with a U may settle in several states, and this is the lowest that a search found in this cell.", "The ground state's band edges weren't searched for again with spin–orbit coupling, so its gap with that may be too wide."]}}